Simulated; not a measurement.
{"formula": "TlCaBiI6", "space_group": "P312", "property": "electric field gradients and quadrupole couplings", "method": {"name": "r²SCAN+rVV10", "program": "dft", "known_error": "In our tests on 74 crystals, 83 quadrupole couplings of various elements lay typically 10% from the measured ones, and within 25% four times in five, though small ones can be far off."}, "notes": ["The gradients are for atoms at rest. Vzz is the tensor's principal value of largest size. A coupling is the size of eQVzz/h, for the isotope's tabulated quadrupole moment Q (Stone, IAEA, INDC(NDS)-0833, 2021, and for Bi arXiv:2503.19488). The gradients are calculated with harder PAW data than usual, which can change the gradients at elements other than Bi by about a tenth.", "Spin–orbit coupling is left out, which can move the gradients at and beside Tl, Bi and I. In our tests it moved some heavy elements' by next to nothing, and Bi's in Bi₂Se₃ by over half.", "The remaining notes are on the crystal's structure and ground state.", "Without spin–orbit coupling, the gap in r²SCAN+rVV10 of a compound of Pb, Bi or Po can be far wider than the real one, as it is in PbTe and Bi₂Te₃.", "With spin–orbit coupling a gap in r²SCAN+rVV10 is usually too narrow, so it needn't be nearer the real one than the gap without."], "values": {"sites": {"Tl": {"Vzz_1e21_V_per_m2": 0.097, "asymmetry": 0.0}, "Ca": {"Vzz_1e21_V_per_m2": 0.041, "asymmetry": 0.0, "isotope": "43Ca", "quadrupole_coupling_size_MHz": 0.04, "highest_NQR_line_MHz": 0.009}, "Bi": {"Vzz_1e21_V_per_m2": -0.55, "asymmetry": 0.0, "Vzz_axis": "along c", "isotope": "209Bi", "quadrupole_coupling_size_MHz": 5.65, "highest_NQR_line_MHz": 0.942}, "I": {"Vzz_1e21_V_per_m2": 34.0, "asymmetry": 0.6, "isotope": "127I", "quadrupole_coupling_size_MHz": 566, "highest_NQR_line_MHz": 160}}}, "structure": {"cell": {"a": 7.893, "c": 7.39}, "sites": [["Tl", "1a", 0, 0, 0], ["Ca", "1d", "1/3", "2/3", 0.5], ["Bi", "1f", "2/3", "1/3", 0.5], ["I", "6l", 0.3639, 0.0031, 0.7439]], "relaxed_in": "r²SCAN+rVV10", "starting_structure": "a calculated one from the Alexandria database"}, "ground_state": {"method": "r²SCAN+rVV10", "program": "dft", "energy_above_hull_meV_per_atom": 32, "magnetic_order": "none"}, "notes_on_the_results": {"notes": ["By Löwdin's projections, Bi's p orbital along the axis of Vzz holds 0.76 electrons, and the two across it 0.76 each on average. These counts move charge from anions to cations, so they compare only between sites with like neighbours, and to about 0.03 electron. In our tests an imbalance of under 0.2 electron followed the gradient poorly."]}, "run_times": {"this_property": ["r²SCAN+rVV10 single point with electric field gradients (9 atoms, 5×5×5 k-mesh, 800 eV cutoff): 2.2 min on 4 vCPUs (Intel Xeon).", "r²SCAN+rVV10 single point (9 atoms, 5×5×5 k-mesh): 40 s on 4 vCPUs (Intel Xeon).", "Together these used 12 vCPU-minutes."]}}